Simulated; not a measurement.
{"formula": "BaZnOTe", "space_group": "P6_3mc", "property": "electronic permittivity and Born charges", "method": {"name": "HSE06 perturbation theory, with the ions held, on the structure from r²SCAN+rVV10", "program": "dft", "known_error": "In our tests of HSE06 on 19 crystals without moments, the electronic permittivity was typically 2% from the measured one, and at worst 35% too low."}, "notes": ["The indices and the reflectance, at normal incidence, hold well below the gap and above the vibrations, and the polarisability is by Clausius and Mossotti's relation. A single permittivity is a mean over directions, and the single index and the reflectance follow from the mean electronic permittivity. The principal indices are listed lowest first, and the birefringence is their spread.", "Tensors have x along a and y in the plane of a and b, and a Born tensor is that of the atom at its site's listed position, with a row for each direction of the field.", "The structure's stability wasn't tested in HSE06.", "The values leave out spin–orbit coupling.", "The remaining notes are on the crystal's structure and ground state.", "The gap in r²SCAN+rVV10 is typically 20 to 30% too narrow, by our tests.", "With spin–orbit coupling a gap in r²SCAN+rVV10 is usually too narrow, so it needn't be nearer the real one than the gap without."], "structure": {"cell": {"a": 4.302, "c": 12.691}, "sites": [["Ba", "2b", "1/3", "2/3", 0], ["Zn", "2a", 0, 0, 0.2037], ["O", "2a", 0, 0, 0.0549], ["Te", "2b", "1/3", "2/3", 0.285]], "relaxed_in": "r²SCAN+rVV10", "starting_structure": "a calculated one, made by putting other elements into a structure from the Materials Project or the Crystallography Open Database and relaxing it with the learned potential PET-OMat"}, "values": {"electronic_permittivity": 5.27, "refractive_index": 2.3, "principal_refractive_indices": [2.103, 2.385, 2.385], "birefringence": 0.282, "reflectance_below_the_gap": 0.154, "electronic_polarisability_Å3_per_formula_unit": 14.3, "electronic_permittivity_tensor": [[5.69, 0, 0], [0, 5.69, 0], [0, 0, 4.42]], "born_charges_e": [{"site": "Ba", "mean": 2.68, "tensor": [[2.66, 0, 0], [0, 2.66, 0], [0, 0, 2.74]]}, {"site": "Zn", "mean": 2.06, "tensor": [[2.27, 0, 0], [0, 2.27, 0], [0, 0, 1.63]]}, {"site": "O", "mean": -2.63, "tensor": [[-2.52, 0, 0], [0, -2.52, 0], [0, 0, -2.86]]}, {"site": "Te", "mean": -2.11, "tensor": [[-2.41, 0, 0], [0, -2.41, 0], [0, 0, -1.51]]}]}, "ground_state": {"method": "r²SCAN+rVV10", "program": "dft", "energy_above_hull_meV_per_atom": 34, "magnetic_order": "none"}, "run_times": {"this_property": ["HSE06 single point (8 atoms, 32 k-points): 18 s on 16 vCPUs (AMD EPYC).", "HSE06 DFPT permittivity and Born charges with their ground state (8 atoms, 32 k-points, 400-point k-mesh for the field's response in a reduced basis, 576-point k-mesh for the sum of the electric susceptibility, 9-point k-mesh for the exact exchange in that response): 9.1 min on 32 vCPUs (AMD EPYC).", "Together these used 5.0 vCPU-hours."]}}